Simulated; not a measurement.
{"formula": "Np4PuS10", "space_group": "I4/m", "property": "orbital make-up of the electronic states", "method": {"name": "r²SCAN, with Löwdin's projections of the states", "program": "our DFT code", "known_error": "In our tests on 61 crystals, our DFT code and VASP agreed within 0.05 eV on a centre and 1 point on a share nine times in ten, but another choice of orbitals often changes a share by 10 to 60% of itself, and typically moves a centre by 0.1 eV, or by 0.3 for an early metal's d and 0.7 for a metal's p."}, "notes": ["Our DFT code projects the states on free atoms' orbitals, made orthogonal by Löwdin's method, and our own script averages over energy, so counts and shares are approximate.", "A shell's centre is the mean energy of the middle 80% of its filled states, over all its element's atoms, and its marks are the means around their 10% and 90% points. Its count includes its share of the bonds, so a formally empty shell has one too.", "In reality the 5f states of Np and Pu are much changed by spin–orbit coupling and by correlation, which are left out, so their figures are only a rough guide.", "The shares of the highest filled and the lowest empty state are means over any states that are degenerate with them. Those within 0.3 eV can differ, since a flatter band nearby can outweigh that state.", "The rest of the states lies in shells that aren't named, such as most elements' outer s, or in no orbital, as between the atoms. Most metals' empty p shells aren't projected on, so their neighbours' counts and shares take in part of that weight.", "The d shells of Np and Pu are wide enough to take in part of the neighbours' states, so their weight in the filled states can be too high.", "The remaining notes are on the crystal's structure and ground state.", "A partly filled 5f shell has several states in r²SCAN, and a calculation can end in one that is up to 0.1 eV per atom above the lowest, with another gap and another ranking of the magnetic orders.", "The ground state's moments on neptunium and plutonium are the spins alone, without the orbital moments that spin–orbit coupling brings. The real moments on neptunium and plutonium, and their order, may be quite different, or they may vanish.", "r²SCAN puts the filled 5f levels of neptunium and plutonium too high and the empty ones too low, so the real gap may be much wider than r²SCAN's.", "r²SCAN can choose the wrong magnetic order, or give one to a crystal that really has none."], "caution": "The crystal's structure or ground state is in some doubt; see the notes after the results.", "values": {"filled_shells": {"Np 6d": {"electrons_per_atom": 2.2, "centre_eV": null, "lower_mark_eV": null, "upper_mark_eV": -1.1}, "Np 5f": {"electrons_per_atom": 4.0, "centre_eV": -0.84, "lower_mark_eV": -2.3, "upper_mark_eV": -0.5}, "Pu 6d": {"electrons_per_atom": 2.2, "centre_eV": null, "lower_mark_eV": null, "upper_mark_eV": -1.2}, "Pu 5f": {"electrons_per_atom": 5.1, "centre_eV": -1.4, "lower_mark_eV": -2.5, "upper_mark_eV": -0.7}, "S 3p": {"electrons_per_atom": 4.4, "centre_eV": -2.42, "lower_mark_eV": -4.0, "upper_mark_eV": -0.8}}, "shares_within_0.3_eV_of_the_valence_band_top_percent": {"Np 5f": 43, "S 3p": 40, "Pu 5f": 13, "Np 6d": 2, "the rest": 2}, "shares_within_0.3_eV_of_the_conduction_band_bottom_percent": {"Pu 5f": 63, "Np 5f": 27, "S 3p": 6, "Np 6d": 2, "the rest": 1}, "shares_of_the_highest_filled_state_percent": {"S 3p": 59, "Np 5f": 19, "Pu 5f": 17, "Np 6d": 3, "the rest": 2}, "shares_of_the_lowest_empty_state_percent": {"Pu 5f": 74, "Np 5f": 19, "Np 6d": 3, "S 3p": 3, "the rest": 1}, "other_spins_edge_below_the_valence_band_top_eV": 0.45, "other_spins_edge_above_the_conduction_band_bottom_eV": 1.17, "top_and_bottom_have_opposite_spins": false}, "structure": {"cell": {"a": 10.236, "c": 6.523}, "sites": [["Np", "8h", 0.2001, 0.3994, 0], ["Pu", "2a", 0, 0, 0], ["S", "4d", 0, 0.5, 0.25], ["S", "16i", 0.0999, 0.1995, 0.2512]], "relaxed_in": "r²SCAN", "starting_structure": "a calculated one from the Alexandria database"}, "ground_state": {"method": "r²SCAN", "program": "our DFT code", "energy_above_hull_meV_per_atom": 24, "magnetic_order": "ferromagnetic", "kind_of_order_is_decided_in_this_method": false}, "notes_on_the_results": {"notes": ["Part of Np 6d lies far down, among the s bands, which pull its lower mark down to −12.1 eV, and can pull its centre too, which comes out at −4.64 eV, so neither is given as a value.", "Part of Pu 6d lies far down, among the s bands, which pull its lower mark down to −12.2 eV, and can pull its centre too, which comes out at −5.11 eV, so neither is given as a value.", "Energies are from the valence-band top, and states are counted down to −12 eV, or −17 for Np 6d, Pu 6d and S 3p. A shell may have gaps between its marks, so its centre is a mean and needn't be a level. Weight in a distant band can pull a mark far out, and the centre too.", "The remaining notes are on the crystal's structure and ground state.", "The magnetic order is undecided, since the lowest states are too close to rank with confidence.", "The gap depends on the order: in r²SCAN and on the same k-points, another state, with opposed spins and no net moment, has a gap that is 0.34 eV wider."]}, "run_times": {"this_property": ["Our DFT code, r²SCAN single point with density of states (15 atoms, 6×6×6 k-mesh, 10×10×10 k-mesh for the density of states, spin-polarised): 2.9 min on 16 vCPUs (Intel Xeon)."]}}